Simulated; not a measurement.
{"formula": "Rh2CuSn4", "space_group": "R-3m", "property": "plasma frequency and Fermi velocity", "method": {"name": "r²SCAN", "program": "The DFT code and BoltzTraP2 26.3.1", "known_error": "In our tests on 28 metals, its plasma frequencies missed the measured ones by 13% in the median and were mostly too high, most of all in the magnets Fe and FeSn, at 1.7 and 2.6 times the measured."}, "notes": ["BoltzTraP2 interpolated the bands from 169 irreducible k-points. The sums over the Fermi surface are at 300 K, without spin–orbit coupling. The plasma frequency is Drude's, unscreened. All electrons are taken to have one mean free path λ, which isn't calculated. Correlations that make electrons heavier are left out."], "structure": {"cell": {"a": 4.205, "c": 27.419}, "sites": [["Rh", "6c", 0, 0, 0.095], ["Cu", "3a", 0, 0, 0], ["Sn", "6c", 0, 0, 0.1993], ["Sn", "6c", 0, 0, 0.382]], "relaxed_in": "r²SCAN", "starting_structure": "a calculated one from the Open Quantum Materials Database"}, "values": {"plasma_frequency_eV": 5.94, "rms_fermi_velocity_1e5_m_per_s": 8.58, "resistivity_times_mean_free_path_1e-16_ohm_m2": 12.2, "lowest_plasma_frequency_eV": 4.35, "highest_plasma_frequency_eV": 6.59, "resistivity_times_mean_free_path_along_best_axis_1e-16_ohm_m2": 9.87, "resistivity_times_mean_free_path_along_worst_axis_1e-16_ohm_m2": 22.7}, "ground_state": {"method": "r²SCAN", "program": "dft", "energy_above_hull_meV_per_atom": 61, "magnetic_order": "none"}, "notes_on_the_results": {"notes": ["The plasma frequency is 6.59 eV in the ab plane and 4.35 along c, with a root mean square of 5.94. On their own k-mesh, these sums have 0.37 states per eV and atom at the Fermi level.", "The resistivity times λ is 9.87 × 10⁻¹⁶ Ω m² in the ab plane and 22.7 along c, with a harmonic mean of 12.2."]}, "run_times": {"this_property": ["r²SCAN single point with band energies, 2 runs (7 atoms, 392 k-points): 15 s (bands at 66 k-points) and 24 s (bands at 169 k-points) on 4 vCPUs (AMD EPYC).", "r²SCAN single point with band energies (7 atoms, 392 k-points, bands at 320 k-points): 13 s on 16 vCPUs (AMD EPYC).", "BoltzTraP2, band interpolation and Boltzmann transport, 2 runs (7 atoms, 6 bands): 7 s (169 irreducible k-points) and 10 s (66 irreducible k-points) on 4 vCPUs (AMD EPYC).", "Together these used 7.2 vCPU-minutes."]}}